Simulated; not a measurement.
{"formula": "Pd3Te8", "space_group": "R-3", "property": "relaxed structure and formation energy", "method": {"name": "r²SCAN+rVV10", "program": "dft", "known_error": "On compounds with a large volume per atom in our tests, it missed measured formation enthalpies by 0.06 eV per atom and volumes by 1.7% on average. Its competing phases and elements may have used one too. Put on one zero, their energies agreed within 0.13 meV per atom in nine of ten, but about one magnetic run in fifty ended in another state."}, "notes": ["A learned potential took the relaxation's first steps, and DFT finished it. No distortion of lower symmetry was looked for, except any that an order of spins or orbitals brings, so the crystal may be unstable against one.", "The values with spin–orbit coupling rest on a further run, with no atom moved. All the others leave it out.", "The hull is built from a list of measured and predicted phases of these elements, in the same method. Most of those were relaxed by a learned potential and then loosely by DFT, which in a few left the potential's cell as it was.", "In our tests the cohesive energies of 22 transition metals missed by 0.4 eV per atom on average, and a compound carries its elements' errors in proportion.", "The states at the Fermi level are averaged over about 0.1 eV.", "A label such as Te1 counts that element's sites, in the structure's order.", "The formation energy is relative to fcc Pd (ferromagnetic in r²SCAN+rVV10, unlike the real metal; the moments lower that metal by about 10 meV per Pd atom) and trigonal Te.", "Our list of phases has no other structure of this formula, so none was compared."], "structure": {"cell": {"a": 9.449, "c": 10.738}, "sites": [["Pd", "9d", 0.5, 0, 0.5], ["Te", "6c", 0, 0, 0.1312], ["Te", "18f", -0.0012, 0.2416, 0.6009]], "relaxed_in": "r²SCAN+rVV10", "before_relaxation": {"source": "a calculated one, made by putting other elements into a structure from the Materials Project or the Crystallography Open Database and relaxing it with the learned potential PET-OMat", "space_group": "R-3", "cell": {"a": 9.536, "c": 10.835}, "sites": [["Pd", "9d", 0.5, 0, 0.5], ["Te", "6c", 0, 0, 0.1339], ["Te", "18f", 0.0005, 0.2448, 0.6028]]}}, "values": {"formation_energy_eV_per_atom": -0.253, "energy_above_hull_meV_per_atom": 33, "cohesive_energy_eV_per_atom": 3.29, "band_gap_eV": 0.0, "states_at_fermi_level_per_eV_per_atom": 0.47, "unenhanced_sommerfeld_coefficient_mJ_per_K2_per_mol_of_atoms": 1.1, "density_g_per_cm3": 8.04, "volume_Å3_per_atom": 25.16, "magnetic_order": "none", "formation_energy_with_spin_orbit_eV_per_atom": -0.248, "band_gap_with_spin_orbit_eV": 0.0, "states_at_fermi_level_with_spin_orbit_per_eV_per_atom": 0.48, "dimensions_of_bonding": 3, "is_polar": false, "nearest_neighbours_Å": {"Pd–Te": 2.67}, "neighbours": {"Pd": "6 Te (2 at 2.67, 2 at 2.75 and 2 at 2.85 Å) [PdTe₆ octahedron, angles 82 to 98°]", "Te1": "3 Pd at 2.75 Å and 1 Te at 2.82 Å", "Te2": "2 Pd at 2.67 and 2.85 Å and 3 Te (1 at 3.06 and 2 at 3.15 Å)"}, "lowest_mixture_of_other_formulas": [{"formula": "PdTe2", "space_group": "P-3m1", "share_of_atoms": 0.818, "formation_energy_eV_per_atom": -0.349, "structure_is_from": "the Materials Project"}, {"formula": "Te", "share_of_atoms": 0.182}], "energy_above_that_mixture_meV_per_atom": 33}, "notes_on_the_results": {"notes": ["Through its 6 Te, Pd shares corners with 8 Pd (Pd–Te–Pd 109 to 118°).", "The relaxed crystal is itself among the listed phases, one from Alexandria.", "No lower state came from starting with parallel or opposed spins."]}, "run_times": {"relaxation_and_ground_state": ["The learned potential PET-MAD, first guess at the structure, which DFT may not use (11 atoms): 11 s on 4 vCPUs (AMD EPYC).", "r²SCAN+rVV10 single point, 3 runs (11 atoms): from 7 s (324 k-points) to 47 s (128 k-points, spin-polarised, light settings) on 16 vCPUs, summing to 62 s.", "r²SCAN+rVV10 single point, 2 runs (spin-polarised, light settings): 3 s (11 atoms, 128 k-points) and 4 s (22 atoms, 4×4×4 k-mesh) on one H100 GPU.", "r²SCAN+rVV10 single point, 4 runs (light settings): from 15 s (11 atoms, 128 k-points, spin-polarised) to 29 s (11 atoms, 128 k-points) on 4 vCPUs, summing to 95 s.", "r²SCAN+rVV10 relaxation (11 atoms, 128 k-points, 6 steps): 20 s on 4 vCPUs (Intel Xeon 6975P-C).", "r²SCAN+rVV10 single point with band energies (11 atoms, 196 k-points, bands at 148 k-points): 35 s on 4 vCPUs (Intel Xeon 6975P-C).", "r²SCAN+rVV10 single point with density of states (11 atoms, 81 k-points, 648-point k-mesh for the density of states): 15 s on 4 vCPUs (AMD EPYC).", "r²SCAN+rVV10+SOC single point with density of states (11 atoms, 81 k-points, 648-point k-mesh for the density of states): 36 s on 16 vCPUs (Intel Xeon).", "Together these used 38 vCPU-minutes and 7 s of an H100."]}}